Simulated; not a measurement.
{"formula": "Y2MnSe4", "space_group": "Fd-3m", "property": "orbital make-up of the electronic states", "method": {"name": "r²SCAN+rVV10, with Löwdin's projections of the states", "program": "our DFT code", "known_error": "In our tests on 61 crystals, our DFT code and VASP agreed within 0.05 eV on a centre and 1 point on a share nine times in ten, but another choice of orbitals often changes a share by 10 to 60% of itself, and typically moves a centre by 0.1 eV, or by 0.3 for an early metal's d and 0.7 for a metal's p."}, "notes": ["Our DFT code projects the states on free atoms' orbitals, made orthogonal by Löwdin's method, and our own script averages over energy, so counts and shares are approximate.", "A shell's centre is the mean energy of the middle 80% of its filled states, over all its element's atoms, and its marks are the means around their 10% and 90% points. Its count includes its share of the bonds, so a formally empty shell has one too.", "Energies are from the valence-band top, and states are counted down to −12 eV, or −17 for Y 4d and Se 4p. A shell may have gaps between its marks, so its centre is a mean and needn't be a level. Weight in a distant band can pull a mark far out, and the centre too.", "The shares of the highest filled and the lowest empty state are means over any states that are degenerate with them. Those within 0.3 eV can differ, since a flatter band nearby can outweigh that state.", "The rest of the states lies in shells that aren't named, such as most elements' outer s, or in no orbital, as between the atoms. Most metals' empty p shells aren't projected on, so their neighbours' counts and shares take in part of that weight.", "The d shell of Y is wide enough to take in part of the neighbours' states, so its weight in the filled states can be too high.", "These states are calculated without spin–orbit coupling, which would split Se 4p.", "The remaining notes are on the crystal's structure and ground state.", "Without a U, the gap in r²SCAN+rVV10 of a compound with moments on an open d shell can be several times too narrow.", "r²SCAN+rVV10 can choose the wrong magnetic order, or give one to a crystal that really has none."], "values": {"filled_shells": {"Y 4d": {"electrons_per_atom": 1.8, "centre_eV": null, "lower_mark_eV": null, "upper_mark_eV": -1.1}, "Mn 3d": {"electrons_per_atom": 5.3, "centre_eV": -2.71, "lower_mark_eV": -3.6, "upper_mark_eV": -1.0}, "Se 4p": {"electrons_per_atom": 4.8, "centre_eV": -2.0, "lower_mark_eV": -3.5, "upper_mark_eV": -0.7}}, "shares_within_0.3_eV_of_the_valence_band_top_percent": {"Se 4p": 81, "Mn 3d": 13, "Y 4d": 5, "the rest": 2}, "shares_within_0.3_eV_of_the_conduction_band_bottom_percent": {"Y 4d": 66, "Se 4p": 6, "Mn 3d": 4, "the rest": 24}, "shares_of_the_highest_filled_state_percent": {"Se 4p": 83, "Mn 3d": 13, "Y 4d": 2, "the rest": 2}, "shares_of_the_lowest_empty_state_percent": {"Y 4d": 67, "Se 4p": 4, "the rest": 29}}, "structure": {"origin_choice": 2, "cell": {"a": 11.53}, "sites": [["Y", "16c", 0, 0, 0], ["Mn", "8b", 0.375, 0.375, 0.375], ["Se", "32e", 0.247, 0.247, 0.247]], "relaxed_in": "r²SCAN+rVV10", "starting_structure": "a calculated one, made by putting other elements into a structure from the Materials Project or the Crystallography Open Database and relaxing it with the learned potential PET-OMat"}, "ground_state": {"method": "r²SCAN+rVV10", "program": "our DFT code", "energy_above_hull_meV_per_atom": 20, "magnetic_order": "antiferromagnetic"}, "notes_on_the_results": {"notes": ["Part of Y 4d lies far down, among the s bands, which pull its lower mark down to −11.0 eV, and can pull its centre too, which comes out at −2.98 eV, so neither is given as a value."]}, "run_times": {"this_property": ["Our DFT code, r²SCAN+rVV10 single point with density of states (28 atoms, 3×3×3 k-mesh, 245-point k-mesh for the density of states, spin-polarised): 97 s on 16 vCPUs (AMD EPYC)."]}}